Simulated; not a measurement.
{"formula": "CdZnO2", "space_group": "Pna2_1", "property": "effective masses", "method": {"name": "r²SCAN without spin–orbit coupling or phonons, as the bare bands' conductivity masses, averaged over each edge's carriers at 300 K", "program": "The DFT code and BoltzTraP2 26.3.1"}, "notes": ["A carrier's mass is the harmonic mean over directions.", "The distance to the next band is the least at one k-point, among the states within 0.1 eV of the edge.", "The remaining notes are on the crystal's structure and ground state.", "The gap of an oxide of Zn, Cd, In or tetravalent Sn in r²SCAN is often half the real one."], "caution": "Some of these results are doubtful; see the notes after them.", "structure": {"cell": {"a": 5.897, "b": 6.894, "c": 5.449}, "sites": [["Cd", "4a", 0.0898, 0.1229, 0], ["Zn", "4a", 0.0765, 0.6266, 0.0029], ["O", "4a", 0.0613, 0.6076, 0.3638], ["O", "4a", 0.1004, 0.1423, 0.4073]], "relaxed_in": "r²SCAN", "starting_structure": "a calculated one from the Alexandria database"}, "values": {"electron_mass_mₑ": 0.13, "electron_masses_by_direction_mₑ": {"along b": 0.12, "along a": 0.12, "along c": 0.14}, "electron_density_of_states_mass_mₑ": 0.12, "effective_density_of_conduction_states_at_300_K_per_cm3": 9.9e+17, "conduction_bottom_at": "Γ", "distance_to_the_next_conduction_band_eV": 3.97, "hole_mass_mₑ": 1.8, "hole_masses_by_direction_mₑ": {"along a": 1.5, "along b": 1.6, "along c": 2.6}, "hole_density_of_states_mass_mₑ": 2.6, "effective_density_of_valence_states_at_300_K_per_cm3": 1.1e+20, "valence_top_at": "Γ", "distance_to_the_next_valence_band_eV": 0.0}, "ground_state": {"method": "r²SCAN", "program": "dft", "energy_above_hull_meV_per_atom": 41, "magnetic_order": "none"}, "notes_on_the_results": {"notes": ["The gap of these bands, 0.48 eV, is well under HSE06's with spin–orbit coupling, 1.58, so a light band's mass is probably too light.", "The remaining notes are on the crystal's structure and ground state.", "Learned potentials relaxed some other structures of this formula and put them higher, and DFT didn't calculate them, so one may still be lower."], "on_the_method": {"known_error": "These bands' gap is far from HSE06's, which our tests don't cover, and a light band's mass can then be off by a factor of two or more."}}, "run_times": {"this_property": ["r²SCAN single point with band energies, 6 runs (16 atoms, 96 k-points): from 12 s (bands at 54 k-points) to 38 s (bands at 320 k-points) on 16 vCPUs, summing to 2.2 min.", "BoltzTraP2, band interpolation and Boltzmann transport (16 atoms, 5 bands, 406 irreducible k-points): 16 s on 4 vCPUs (AMD EPYC).", "Together these used 37 vCPU-minutes."]}}